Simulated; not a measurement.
{"formula": "Ba5AlIr2O11", "space_group": "Pnma", "property": "effective masses", "method": {"name": "r²SCAN without spin–orbit coupling or phonons, as the bare bands' conductivity masses, averaged over each edge's carriers at 300 K", "program": "The DFT code and BoltzTraP2 26.3.1", "known_error": "We have no test on magnets or on bands as narrow as its electrons' and holes', whose masses depend strongly on the functional, and whose real carriers often hop as small polarons."}, "notes": ["A carrier's mass is the harmonic mean over directions.", "The distance to the next band is the least at one k-point, among the states within 0.1 eV of the edge.", "Spin–orbit coupling on its heavy atoms can change the masses markedly.", "The moments are held in their order, which a real crystal may have lost at 300 K. Another order, even of nearly the same energy, can halve or double a heavy mass.", "Values are capped at 50 mₑ. A heavier mass is only rough, and the interpolation's noise can make it far too light.", "The remaining notes are on the crystal's structure and ground state.", "The magnetic orders were compared without spin–orbit coupling, which is strong on Ir, and can change which is lowest.", "r²SCAN can choose the wrong magnetic order, or give one to a crystal that really has none."], "caution": "Some of these results are doubtful; see the notes after them.", "values": {"electron_mass_mₑ": "over 50", "electron_masses_by_direction_mₑ": {"along b": 30, "along c": "over 50", "along a": "over 50"}, "electron_density_of_states_mass_mₑ": 10, "effective_density_of_conduction_states_at_300_K_per_cm3": 8.3e+20, "distance_to_the_next_conduction_band_of_its_spin_eV": 0.0, "hole_mass_mₑ": 4.0, "hole_masses_by_direction_mₑ": {"along b": 2.0, "along c": 5.8, "along a": 11}, "hole_density_of_states_mass_mₑ": 3.6, "effective_density_of_valence_states_at_300_K_per_cm3": 1.7e+20, "distance_to_the_next_valence_band_of_its_spin_eV": 0.0}, "structure": {"cell": {"a": 18.73, "b": 5.75, "c": 11.14}, "sites": [["Ba", "4c", 0.0266, 0.25, 0.1045], ["Ba", "4c", 0.0754, 0.25, 0.4699], ["Ba", "4c", 0.248, 0.25, 0.8692], ["Ba", "4c", 0.3268, 0.25, 0.5426], ["Ba", "4c", 0.3609, 0.25, 0.1863], ["Al", "4c", 0.1876, 0.25, 0.2349], ["Ir", "4c", 0.0622, 0.25, 0.7867], ["Ir", "4c", 0.4368, 0.25, 0.7923], ["O", "4c", 0.1496, 0.25, 0.6863], ["O", "4c", 0.2275, 0.25, 0.0938], ["O", "4c", 0.247, 0.25, 0.3542], ["O", "4c", 0.3977, 0.25, 0.9537], ["O", "4c", 0.4689, 0.25, 0.615], ["O", "8d", 0.0147, 0.0177, 0.6711], ["O", "8d", 0.1005, 0.0161, 0.8909], ["O", "8d", 0.1345, -0.0017, 0.246]], "relaxed_in": "r²SCAN", "starting_structure": "a measured one from the Crystallography Open Database"}, "ground_state": {"method": "r²SCAN", "program": "dft", "energy_above_hull_meV_per_atom": 0, "magnetic_order": "antiferromagnetic"}, "notes_on_the_results": {"notes": ["Electrons: 30.4 mₑ along b, 55 along c and 220 along a, with a harmonic mean of 54. Their density-of-states mass, with all bands and valleys, is 10.3 mₑ. At the edge's own wavevector, the next band of its spin lies 0.01 eV higher. Among the states within 0.1 eV of the edge, that vertical distance falls to zero.", "HSE06 puts a band edge in another valley, so the masses may differ from these.", "The gap of these bands, 0.20 eV, is well under HSE06's, 1.40, but HSE06 can overstate the gaps of such compounds, so either may be the nearer.", "The real crystal may be a metal, without these band edges.", "The magnetic cell is twice as large as the crystal's primitive cell. That folds the bands, so the next band can be the same one, brought from another wavevector.", "The remaining notes are on the crystal's structure and ground state.", "The ground state's band edges weren't searched for again with spin–orbit coupling, so its gap with that may be too wide.", "Without a U, the gap in r²SCAN of a compound with moments on an open d shell can be several times too narrow."]}, "run_times": {"this_property": ["r²SCAN single point with band energies, 11 runs (152 atoms, 36 k-points, spin-polarised): from 3.8 min (bands at 11 k-points) to 22 min (bands at 86 k-points) on 16 vCPUs (AMD EPYC), summing to 3.2 h.", "BoltzTraP2, band interpolation and Boltzmann transport (152 atoms, 64 bands, 150 irreducible k-points): 7 s on 4 vCPUs (AMD EPYC).", "Together these used 52 vCPU-hours."]}}